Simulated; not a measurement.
{"formula": "Ba2CaWO6", "space_group": "I4/m", "property": "surface energy and band edges", "of": {"face": "(1 1 0)", "terminations": ["O, with CaWO2 at 0.23 Å beneath it as cut", "O, with 2 Ba at 0.18 Å beneath it as cut"]}, "method": {"name": "r²SCAN on a slab, with HSE06 for the band edges that are marked so", "program": "dft", "known_error": "In our tests on ten faces, ionisation energies were on average 0.4 eV off in HSE06 and 0.8 in r²SCAN, and up to 1.1 and 1.7 too low (MgO), and seven faces' affinities 0.3 and 0.4 eV off on average, and up to 0.9 and 1.2; the surface energy is untested."}, "notes": ["The band edges are the crystal's own, and leave out the face's states in the gap, which either side may hold.", "The cut breaks 22.6 Ba–O (2.82 to 3.15 Å), 2.8 Ca–O (2.29 Å) and 2.8 W–O (1.93 Å) bonds per nm², for the two new faces together.", "The slab's two sides differ, so its energy and stress are their means, and any pair of numbers is in the order of the terminations.", "The slab is bare and stoichiometric. A learned potential (PET-OMat) chose its cut and starting positions, from which r²SCAN relaxed it, with its middle held. A reconstruction may have been missed.", "The values leave out spin–orbit coupling.", "The remaining notes are on the crystal's structure and ground state.", "In a wide-gap oxide of Ti, V, Nb, Ta, Mo or W, the gap in r²SCAN is typically 0 to 15% below the measured edge of absorption, by our tests."], "values": {"mean_surface_energy_J_per_m2": 1.04, "ionisation_energy_eV": [5.86, 4.48], "electron_affinity_eV": [2.52, 1.14], "ionisation_energy_hse06_eV": [6.53, 5.16], "electron_affinity_hse06_eV": [2.19, 0.81], "filled_surface_states_above_valence_top_eV": 0.69, "mean_tensile_surface_stress_averaged_over_directions_N_per_m": 1.0, "outer_atoms_move_out_from_slab_middle_A": [{"O": 0.03}, {"O": -0.02}]}, "structure": {"cell": {"a": 5.928, "c": 8.44}, "sites": [["Ba", "4d", 0, 0.5, 0.25], ["Ca", "2a", 0, 0, 0], ["W", "2b", 0, 0, 0.5], ["O", "4e", 0, 0, 0.2716], ["O", "8h", 0.2442, 0.2998, 0]], "relaxed_in": "r²SCAN", "starting_structure": "a measured one from the Crystallography Open Database", "slab": {"atoms": 50, "thickness_A": 21.0, "surface_cell": {"a": 5.95, "b": 5.95, "gamma": 90.4}}}, "ground_state": {"method": "r²SCAN", "program": "dft", "energy_above_hull_meV_per_atom": 0, "magnetic_order": "none"}, "notes_on_the_results": {"notes": ["Another cut of this face gives 1.14 J/m²."]}, "run_times": {"this_property": ["The learned potential PET-OMat, first guess at the structure, which DFT may not use (10 atoms): 12 s on 4 vCPUs (AMD EPYC).", "The learned potential PET-OMat, screening and relaxations of candidate slabs, 4 runs (at most 128 atoms): from 67 s (1 face) to 11 min (12 faces) on 16 vCPUs (AMD EPYC), summing to 16 min.", "r²SCAN single point, 13 runs (cell with vacuum): from 19 s (50 atoms, 16 k-points) to 54 s (100 atoms, 8 k-points) on 16 vCPUs (AMD EPYC), summing to 6.3 min.", "r²SCAN single point, 9 runs: from 15 s (10 atoms, 96 k-points) to 67 s (30 atoms, 9 k-points, cell with vacuum) on 4 vCPUs (AMD EPYC), summing to 5.0 min.", "r²SCAN relaxation in a fixed cell, 10 runs (cell with vacuum): from 16 s (30 atoms, 9 k-points, 6 steps) to 73 s (100 atoms, 4 k-points, 8 steps) on 16 vCPUs (AMD EPYC), summing to 6.5 min.", "r²SCAN single point with band energies, 5 runs (cell with vacuum): from 37 s (50 atoms, 16 k-points, bands at 20 k-points) to 2.5 min (100 atoms, 8 k-points, bands at 22 k-points) on 16 vCPUs (AMD EPYC), summing to 8.6 min.", "r²SCAN single point with band energies (10 atoms, 4×4×4 k-mesh, bands at 1 k-point): 9 s on 4 vCPUs (AMD EPYC).", "HSE06 single point with band energies (10 atoms, 4×4×4 k-mesh, bands at 1 k-point): 8 s on 16 vCPUs (AMD EPYC).", "HSE06 single point, 5 runs (cell with vacuum): from 2.1 min (30 atoms, 9 k-points) to 92 min (60 atoms, 6 k-points) on 16 vCPUs (AMD EPYC), summing to 2.3 h.", "Together these used 47 vCPU-hours.", "These runs were for 5 cuts of its faces together."]}}